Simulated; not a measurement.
{"formula": "K3Y3USe8", "space_group": "R-3m", "property": "Bader charges", "method": {"name": "r²SCAN+rVV10, with Bader's analysis of the density", "program": "our DFT code", "known_error": "In our tests on over 100 crystals, our DFT code's and VASP's mean charges of an element differed by 0.01 e in the median, and by about 0.3 e at most, in perchlorates, where our DFT code's match a calculation with all the electrons."}, "notes": ["Sites are numbered by element in the order of the structure's list, and are given only where an element's atoms differ by 0.05 e or more.", "A Bader charge is not an oxidation state: in a salt it's usually smaller, and in an alloy it also counts how the atoms share the space.", "Our own script averages the atoms' charges, and gives any maximum of the density on a bond between two like atoms of a non-metal or metalloid to those atoms.", "The values leave out spin–orbit coupling.", "The remaining notes are on the crystal's structure and ground state.", "A partly filled 5f shell has several states in r²SCAN, and a calculation can end in one that is up to 0.1 eV per atom above the lowest, with another gap and another ranking of the magnetic orders.", "The ground state's moments on uranium are the spins alone, without the orbital moments that spin–orbit coupling brings. The real moments on uranium, and their order, may be quite different, or they may vanish.", "r²SCAN puts the filled 5f levels of uranium too high and the empty ones too low, so the real gap may be much wider than r²SCAN's.", "With spin–orbit coupling a gap in r²SCAN+rVV10 is usually too narrow, so it needn't be nearer the real one than the gap without.", "r²SCAN+rVV10 can choose the wrong magnetic order, or give one to a crystal that really has none."], "caution": "The crystal's structure or ground state is in some doubt; see the notes after the results.", "values": {"mean_charges_e": {"K": 0.81, "Y": 1.97, "U": 1.99, "Se": -1.29}, "charges_of_unlike_sites_e": {"Se1": -1.38, "Se2": -1.26}, "mean_basin_volumes_Å3": {"K": 21.8, "Y": 15.3, "U": 20.8, "Se": 39.6}}, "structure": {"cell": {"a": 8.32, "c": 22.881}, "sites": [["K", "9d", 0.5, 0, 0.5], ["Y", "9e", 0.5, 0, 0], ["U", "3a", 0, 0, 0], ["Se", "6c", 0, 0, 0.2643], ["Se", "18h", 0.166, 0.834, 0.0682]], "relaxed_in": "r²SCAN+rVV10", "starting_structure": "a calculated one from the Alexandria database"}, "ground_state": {"method": "r²SCAN+rVV10", "program": "our DFT code", "energy_above_hull_meV_per_atom": 9, "magnetic_order": "antiferromagnetic"}, "notes_on_the_results": {"notes": ["The remaining notes are on the crystal's structure and ground state.", "A distortion to a lower symmetry strains the crystal by up to 0.2%, which is averaged out in the structure that is given.", "The ground state's band edges weren't searched for again with spin–orbit coupling, so its gap with that may be too wide."]}, "run_times": {"this_property": ["Our DFT code, r²SCAN+rVV10 single point with Bader charges, with its SCF unconverged (30 atoms, 48 k-points, spin-polarised): 12 min on 16 vCPUs (Intel Xeon).", "Our DFT code, r²SCAN+rVV10 single point with Bader charges (30 atoms, 48 k-points, spin-polarised): 12 min on 32 vCPUs (Intel Xeon).", "Together these used 9.3 vCPU-hours."]}}